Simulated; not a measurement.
{"formula": "Tl2SrPuSe4", "space_group": "P2/m", "property": "Bader charges", "method": {"name": "r²SCAN+rVV10, with Bader's analysis of the density", "program": "our DFT code", "known_error": "In our tests on over 100 crystals, our DFT code's and VASP's mean charges of an element differed by 0.01 e in the median, and by about 0.3 e at most, in perchlorates, where our DFT code's match a calculation with all the electrons."}, "notes": ["A Bader charge is not an oxidation state: in a salt it's usually smaller, and in an alloy it also counts how the atoms share the space.", "Our own script averages the atoms' charges, and gives any maximum of the density on a bond between two like atoms of a non-metal or metalloid to those atoms.", "The values leave out spin–orbit coupling.", "The remaining notes are on the crystal's structure and ground state.", "A partly filled 5f shell has several states in r²SCAN, and a calculation can end in one that is up to 0.1 eV per atom above the lowest, with another gap and another ranking of the magnetic orders.", "r²SCAN puts the filled 5f levels of plutonium too high and the empty ones too low, so the real gap may be much wider than r²SCAN's.", "r²SCAN+rVV10 can choose the wrong magnetic order, or give one to a crystal that really has none."], "caution": "The crystal's structure or ground state is in some doubt; see the notes after the results.", "values": {"mean_charges_e": {"Tl": 0.56, "Sr": 1.48, "Pu": 1.81, "Se": -1.1}, "mean_basin_volumes_Å3": {"Tl": 31.4, "Sr": 19.1, "Pu": 20.7, "Se": 34.9}}, "structure": {"cell": {"a": 7.451, "b": 4.311, "c": 7.94, "beta": 108.14}, "sites": [["Tl", "1a", 0, 0, 0], ["Tl", "1e", 0.5, 0.5, 0], ["Sr", "1f", 0, 0.5, 0.5], ["Pu", "1g", 0.5, 0, 0.5], ["Se", "2m", 0.2655, 0, 0.7157], ["Se", "2n", 0.2829, 0.5, 0.29]], "relaxed_in": "r²SCAN+rVV10", "starting_structure": "a calculated one from the Alexandria database"}, "ground_state": {"method": "r²SCAN+rVV10", "program": "our DFT code", "energy_above_hull_meV_per_atom": 34, "magnetic_order": "antiferromagnetic"}, "notes_on_the_results": {"notes": ["The remaining notes are on the crystal's structure and ground state.", "The ground state's moments on plutonium are the spins alone, without the orbital moments that spin–orbit coupling brings. The real moments on plutonium, and their order, may be quite different, or they may vanish."]}, "run_times": {"this_property": ["Our DFT code, r²SCAN+rVV10 single point with Bader charges (16 atoms, 192 k-points, spin-polarised): 2.7 min on 16 vCPUs (Intel Xeon)."]}}